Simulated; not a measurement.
{"formula": "Cs2KScCl6", "space_group": "Fm-3m", "property": "relaxed structure and formation energy", "method": {"name": "r²SCAN+rVV10", "program": "our DFT code", "known_error": "On compounds with a large volume per atom in our tests, it missed measured formation enthalpies by 0.06 eV per atom and volumes by 1.7% on average. Its competing phases and elements may have used any of our builds. Put on one zero, their energies agreed within 0.13 meV per atom in nine of ten, but about one magnetic run in fifty ended in another state."}, "notes": ["The hull is built from a list of measured and predicted phases of these elements, in the same method. Most of those were relaxed by a learned potential and then loosely by DFT, which in a few left the potential's cell as it was.", "In our tests the cohesive energies of 22 transition metals missed by 0.4 eV per atom on average, and a compound carries its elements' errors in proportion.", "The formation energy is relative to bcc Cs, bcc K, hcp Sc (ferromagnetic in r²SCAN+rVV10, unlike the real metal; the moments lower that metal by about 40 meV per Sc atom) and Cl₂ molecules.", "Our list of phases has no other structure of this formula, so none was compared.", "The gap of a halide in r²SCAN+rVV10 is typically 25 to 35% too narrow, by our tests."], "caution": "Some of these results are doubtful; see the notes after them.", "structure": {"cell": {"a": 10.805}, "sites": [["Cs", "8c", 0.25, 0.25, 0.25], ["K", "4a", 0, 0, 0], ["Sc", "4b", 0.5, 0.5, 0.5], ["Cl", "24e", 0.2708, 0, 0]], "relaxed_in": "r²SCAN+rVV10", "before_relaxation": {"source": "a calculated one from the Materials Project", "space_group": "Fm-3m", "cell": {"a": 11.084}, "sites": [["Cs", "8c", 0.25, 0.25, 0.25], ["K", "4a", 0, 0, 0], ["Sc", "4b", 0.5, 0.5, 0.5], ["Cl", "24e", 0.2741, 0, 0]]}}, "values": {"formation_energy_eV_per_atom": -2.483, "energy_above_hull_meV_per_atom": 0, "cohesive_energy_eV_per_atom": 3.94, "band_gap_eV": 4.55, "gap_is_direct": false, "least_direct_gap_eV": 4.56, "density_g_per_cm3": 2.96, "volume_Å3_per_atom": 31.54, "magnetic_order": "none", "dimensions_of_bonding": 3, "is_polar": false, "nearest_neighbours_Å": {"Sc–Cl": 2.48, "K–Cl": 2.93, "Cs–Cl": 3.83}, "neighbours": {"Cs": "12 Cl at 3.83 Å [CsCl₁₂ cuboctahedron]", "K": "6 Cl at 2.93 Å [KCl₆ octahedron]", "Sc": "6 Cl at 2.48 Å [ScCl₆ octahedron]", "Cl": "1 Sc at 2.48 Å, 1 K at 2.93 Å and 4 Cs at 3.83 Å"}, "lowest_mixture_of_other_formulas": [{"formula": "Cs3Sc2Cl9", "space_group": "R-3c", "share_of_atoms": 0.467, "formation_energy_eV_per_atom": -2.547, "structure_is_from": "the Materials Project"}, {"formula": "Cs3ScCl6", "space_group": "C2/c", "share_of_atoms": 0.333, "formation_energy_eV_per_atom": -2.495, "structure_is_from": "the Materials Project"}, {"formula": "KCl", "space_group": "Fm-3m", "share_of_atoms": 0.2, "formation_energy_eV_per_atom": -2.288, "structure_is_from": "the Materials Project"}], "energy_above_that_mixture_meV_per_atom": -6}, "repeats": [{"of": "relaxation and ground state", "report": ["VASP relaxed Cs₂KScCl₆ again in r²SCAN+rVV10, from our DFT code's structure but with its own starting spins, with VASP's own PAW files and energies of the elements. Our DFT code's values are in brackets.", "It has space group Fm-3m, with a = 10.802 Å (10.805 Å), and no atom shifted by more than 0.001 Å within the cell.", "Formation energy: −2.478 eV per atom (−2.483).", "Volume: 31.51 Å³ per atom (31.54).", "Gap: 4.55 eV (4.55)."], "run_times": {"this_calculation": ["The learned potential PET-OMat, finite-difference Hessian to precondition DFT's relaxation (10 atoms): 9 s on 4 vCPUs (Intel Xeon)."]}}], "notes_on_the_results": {"notes": ["A learned potential took the relaxation's first steps, and DFT finished it. Its relaxation looked for no distortion of lower symmetry, except any that an order of spins or orbitals brings. A separate calculation of its harmonic phonons, in the same method, gave an imaginary mode. That may mean that the crystal would distort at 0 K. These values are for the structure as given.", "The relaxed crystal is itself among the listed phases, one from the Materials Project, and the Materials Project or the COD lists a sample in its space group.", "No moments survive from a start with parallel spins.", "The band gap is indirect, from Γ to X. The least direct gap lies at X."]}, "run_times": {"relaxation_and_ground_state": ["Our DFT code, r²SCAN+rVV10 single point, 2 runs (10 atoms): 7 s (5×5×5 k-mesh) and 11 s (3×3×3 k-mesh, spin-polarised) on 4 vCPUs (AMD EPYC).", "Our DFT code, r²SCAN+rVV10 relaxation (10 atoms, 3×3×3 k-mesh, 5 steps): 11 s on 4 vCPUs (AMD EPYC).", "Our DFT code, r²SCAN+rVV10 single point with band energies, 2 runs (10 atoms, 3×3×3 k-mesh): 6 s (bands at 6 k-points) and 10 s (bands at 21 k-points) on 4 vCPUs (AMD EPYC).", "Together these used 3.0 vCPU-minutes."]}}